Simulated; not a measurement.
{"formula": "La2GaN3", "space_group": "C2/c", "property": "point defect", "of": {"defect": "Mg on La's site", "site": ["La", "8f", 0.2395, 0.2068, 0.8491]}, "method": {"name": "r²SCAN supercell at one k-point, searched from several starting structures in PBEsol, corrected for its size, and set against HSE06's band edges", "program": "VASP 6.6.1, with our DFT code for the band edges and the permittivity, and pydefect 0.10.1 for the correction", "known_error": "Twenty-four acceptors' levels were 0.26 eV from measured ones on average, and mostly too deep; formation energies were 0.5 eV off for Schottky and Frenkel pairs, nearly all in halides, and a like calculation of neutral oxygen vacancies was 0.8 eV off."}, "notes": ["The remaining notes are on the crystal's structure and ground state.", "The gap in r²SCAN is typically 20 to 30% too narrow, by our tests."], "caution": "Some of these results are doubtful; see the notes after them.", "values": {"host_band_gap_eV": 2.63, "stable_charges": null, "transition_levels": [{"charges": "+2/+1", "above_valence_band_eV": null, "below_conduction_band_eV": null}, {"charges": "+1/-1", "above_valence_band_eV": null, "below_conduction_band_eV": null}], "formation_energy_with_fermi_level_at_valence_band_top_eV": {"+2": 1.31, "+1": null, "-1": 2.99}, "formation_energy_with_fermi_level_in_mid_gap_eV": 1.67, "growth_for_these_energies": {"chemical_potentials_from_elements_at_0_K_eV": {"Mg": -0.88, "La": -2.08}, "in_equilibrium_with": ["solid LaN from our own calculations", "solid Mg₃N₂ from the Materials Project", "solid LaGaN (structure by analogy)"]}, "unpaired_electrons": {"+2": 1, "+1": 0, "-1": 0}}, "structure": {"cell": {"a": 5.714, "b": 10.932, "c": 11.993, "beta": 93.48}, "sites": [["La", "8f", 0.2391, 0.1053, 0.4252], ["La", "8f", 0.2395, 0.2068, 0.8491], ["Ga", "8f", 0.2308, 0.4985, 0.3372], ["N", "4e", 0, 0.5982, 0.25], ["N", "4e", 0, 0.9926, 0.25], ["N", "8f", 0.1741, 0.3229, 0.3703], ["N", "8f", 0.2176, 0.1005, 0.0286]], "relaxed_in": "r²SCAN", "starting_structure": "a calculated one from the Materials Project"}, "ground_state": {"method": "r²SCAN", "program": "our DFT code", "energy_above_hull_meV_per_atom": 0, "magnetic_order": "none"}, "notes_on_the_results": {"notes": ["Charges from +3 to −1 were calculated, in a supercell of 72 atoms whose images lie 10.2 Å apart. There, at one mean-value k-point, away from Γ, VASP relaxed 17 defect structures with PBEsol, and then, with r²SCAN, the best at each charge that the defect held. A relaxation stops, often at its first step in the second functional, once it is predicted to gain under 4 meV more in the first or 8 meV in the second, and that gain is counted. One that runs out of steps may have up to 50 meV left. The size correction (after Kumagai and Oba) uses a static permittivity of 35 to 42 by axis. Of two sites it is on the one that is lowest at a charge of −1, by 0.20 eV in PBEsol. Its other charges were started only there, and on another site its levels may differ.", "Aligned by the mean electrostatic potential, HSE06's valence-band top lies 0.45 eV below r²SCAN's, and its conduction-band bottom 0.09 eV above r²SCAN's, whose gap is 2.08 eV with the supercell's settings. Unless it is said below, a deep level stays put while those edges move, so its depth changes by that edge's shift.", "At a charge of −1, it has 3 N at 2.07 to 2.17 Å, where La had 6 N at 2.46 to 2.80 Å (of which 3 N are now 3.23 to 3.47 Å away), and lies 0.7 Å off the site. At a charge of +2, with one unpaired electron and 78% of the atoms' spin on two N, it has 5 N at 2.16 to 2.36 Å, where La had 6 N at 2.46 to 2.80 Å (of which 1 N is now 3.49 Å away), and lies 0.5 Å off the site, and one N atom has moved 1.4 Å off its site, and two N have formed a bond of 1.40 Å.", "At a charge of +1 it or the atoms near it can rearrange, but the best such structure that was found misses being stable by 0.66 eV where it comes nearest: it has 6 N at 2.09 to 2.86 Å, where La had 6 N at 2.46 to 2.80 Å, and 2 N atoms have moved 0.9 to 1.0 Å off their sites, and two N have formed a bond of 1.57 Å.", "By these energies the crystal can't form from N₂ at 1000 K and 1 bar (−1.03 eV for N), so the growth that needs the least of that gas is taken, whether or not it is the best.", "Much of the conduction-band bottom lies on La, whose 4f levels r²SCAN misplaces, so the defect's levels are less sure than usual.", "These further numbers aren't settled. A state at a charge of +3 isn't counted, since this method can't put a further, loosely held hole on the same footing as the trapped first one. If it is counted, then by r²SCAN's own states, at +3, +2, +1, 0 and −1, without the trapped one, (+3/−1) lies 0.64 eV above the valence-band top. The distortion that traps the hole costs 0.64 eV, so that its light would peak at 1.89 eV.", "The closed shell at a charge of +1 came out unstable beside a stable open one, from whose structure it wasn't started. So a lower form or spin of it may have been missed, and its energy and levels aren't settled.", "These numbers aren't settled, and are only for information. The charges that came out stable are +2 and −1. With the Fermi level at the valence-band top, the formation energy came out at 2.53 eV at a charge of +1. Counted from the valence-band top, the runs put the level (+2/−1) at 0.56 eV.", "With the Fermi level at the valence-band top, the formation energy is 2.89 eV at a charge of 0. By these runs that charge is never stable.", "Only the nearest neighbours are listed, so longer bonds may be left out. HSE06 often makes so wide a gap too narrow, by a few tenths of an eV or, in the widest, by over 2 eV, so levels may lie further from one edge or both than is given, and one just inside the true gap may be missed. The edges' error also passes into the formation energies of charged states, and of those with a shallow or localised carrier."]}, "run_times": {"this_property": ["Our DFT code, r²SCAN single point (24 atoms, 30 k-points): 16 s on 4 vCPUs (AMD EPYC).", "Our DFT code, HSE06 single point with band energies (24 atoms, 30 k-points, bands at 3 k-points): 4.5 min on 16 vCPUs (AMD EPYC).", "Our DFT code, r²SCAN single point with band energies (24 atoms, 75 k-points, bands at 4 k-points): 12 s on 16 vCPUs (AMD EPYC).", "Our DFT code, r²SCAN DFPT Γ-point phonons, permittivity and Born charges with their ground state (24 atoms, 48 k-points, further k-points of its own for the field's response): 1.7 min on 16 vCPUs (AMD EPYC).", "pydefect, finite-size charge corrections, 28 runs: 2 to 4 s each on 4 vCPUs (AMD EPYC), summing to 65 s.", "Its runs, timed or not, include those on the perfect crystal, and any on an element, but not those behind its hull of competing phases."]}}